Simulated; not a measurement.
{"formula": "RbV2O6H", "space_group": "C2/c", "property": "band gap", "method": {"name": "HSE06, without phonons or spin–orbit coupling, but for the values that name the coupling", "program": "dft"}, "notes": ["HSE06's band edges were sought on its k-mesh, at points where the ground state's bands lie at or near their edges, and where its own levels pointed to a narrower gap. So a place that symmetry doesn't fix is usually taken from those bands, and is only rough.", "Coordinates of k are in the reciprocal axes of the conventional cell."], "caution": "The crystal's structure or ground state is in some doubt; see the notes after the results.", "structure": {"cell": {"a": 9.701, "b": 13.199, "c": 5.843, "beta": 105.68}, "sites": [["Rb", "4e", 0, 0.1596, 0.25], ["V", "8f", 0.2018, 0.4378, 0.1947], ["O", "8f", 0.1164, 0.0608, 0.7217], ["O", "8f", 0.1453, 0.3247, 0.127], ["O", "8f", 0.1452, 0.5204, 0.9454], ["H", "4e", 0, 0.9331, 0.25]], "relaxed_in": "r²SCAN", "starting_structure": "a calculated one from the Alexandria database"}, "values": {"band_gap_eV": 4.77, "gap_type": "indirect, but nearly direct", "valence_top_at": "near k = (0.2, 0.6, −0.24)", "conduction_bottom_at": "zone-boundary point k = (0, 1, 0)", "least_direct_gap_eV": 4.8, "least_direct_gap_at": "zone-boundary point k = (0, 1, 0)", "band_gap_with_spin_orbit_eV": 4.76}, "ground_state": {"method": "r²SCAN", "program": "dft", "energy_above_hull_meV_per_atom": 81, "band_gap_eV": 3.53, "magnetic_order": "none"}, "notes_on_the_results": {"notes": ["The gap with spin–orbit coupling is HSE06's, less the 0.01 eV that the coupling takes from the gap in r²SCAN on this structure.", "The remaining notes are on the crystal's structure and ground state.", "The crystal's relaxation moved far from the starting structure.", "Started from a learned potential's guess instead, DFT relaxes the crystal into another form, with space group C2/c and 16.33 Å³ per atom, which is 20 meV per atom lower, and which the energy above the hull doesn't count."], "on_the_method": {"known_error": "In our tests on 35 oxides of early transition metals to which it gave over 4 eV, HSE06's gap was always wider than the measured one, mostly an edge of absorption, by 1.0 eV on average."}}, "run_times": {"this_property": ["HSE06 single point with band energies (20 atoms, 16 k-points, bands at 3 k-points): 49 s on 16 vCPUs (Intel Xeon).", "r²SCAN+SOC single point with band energies (20 atoms, 30 k-points, with a search for the band edges over many further k-points): 33 s on 16 vCPUs (Intel Xeon).", "Together these used 22 vCPU-minutes.", "Of these, the runs added for a study of the band edges with spin–orbit coupling (methods run: r²SCAN+SOC) used 8.8 vCPU-minutes.", "A calculation may also rest on runs that weren't added for it."]}}